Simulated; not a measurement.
{"material": "amorphous SiO₂/largely crystalline HfO₂ with an oxide layer of 50% Mo and 50% Ti", "family": "dipole layers between amorphous silica and largely crystalline hafnia", "design": {"dopant": "Mo", "codopant": "Ti", "share": 50}, "added_cations_1e14_per_cm2": {"Mo": 3.63, "Ti": 3.63}, "method": "Learned potentials made this structure. NEP89 quenched the two films, and PET-MAD relaxed them, and then, with every mass set to 25 u, melted the middle of the stack at 5000 K, held it at 3200 K for 4.5 ps, cooled it to 1400 K in 9 ps and then to 100 K, and relaxed it. r²SCAN at 500 eV (PAW, Γ point, dipole correction) then relaxed it for up to 12 steps, towards 0.12 eV/Å. Atoms tagged 0 stayed where the potentials put them, and those tagged 2 moved as one body. The undoped stacks' and crystalline oxides' values were calculated beforehand in the DFT code, with the same PAW files. A threshold shift is the vacuum step of a blank, which is the same stack with a layer of HfO₂, less this stack's.", "check_against_measurements": "This method missed its check: for six elements, differences between mean shifts were 0.32 V off, where 0.25 was allowed and predicting no change gives 0.44. That supports a large change's direction, and not its size. The other quantities are unchecked. No measured shift was compared for Mo. Measured with Ti alone, in other stacks: about +0.25 V for 1 nm of its oxide (Maeng et al., Applied Physics Letters 96, 082905, 2010).", "limits": "There is no silicon channel, gate metal or fixed charge, and the layer was put at the interface by hand. The potentials have no explicit long-range electrostatics. PET-MAD's energies favour large dipoles more than r²SCAN's do, so it probably exaggerates differences between layers. The slab's free faces can set its gap. The melt's height is fixed by an assumed volume for each oxide, which the added thickness mostly repeats.", "note": "This is one small glass. Its step scatters from glass to glass by 0.6 to 1.2 V, depending on the layer, so only the mean of many is a prediction. A state's shares are as the DFT code divides it among the atoms, and another division would give other shares.", "zero_of_the_shifts": "The blank only adds HfO₂ to HfO₂, which should shift nothing, yet its vacuum step lies 0.26 ± 0.05 V from that of the stack with no layer, for an unknown cause. So the zero of these shifts is unsure by about that much, and those from the blank were mostly more negative than the measured ones.", "threshold_shift_of_all_cells_V": {"mean": -0.268, "standard_error": 0.067, "cells": 127, "mean_from_the_stack_with_no_layer": -0.002}, "r2SCAN": {"vacuum_step_hafnia_less_silica_eV": -1.083, "slab_gap_eV": 2.349, "highest_filled_state_shares": {"O": 0.96, "Si": 0.0, "Hf": 0.04, "Ti": 0.0, "Mo": 0.0}, "lowest_empty_state_shares": {"O": 0.38, "Si": 0.02, "Hf": 0.03, "Ti": 0.0, "Mo": 0.57}, "threshold_shift_V": -0.612, "largest_force_left_eV_per_angstrom": 0.099, "dopants": {"Mo": {"effective_coordination_number": 4.14, "oxygen_bond_angstrom": 1.782, "share_of_its_oxygens_on_Si": 0.24, "share_of_its_oxygens_on_Hf": 0.47}, "Ti": {"effective_coordination_number": 5.09, "oxygen_bond_angstrom": 1.922, "share_of_its_oxygens_on_Si": 0.16, "share_of_its_oxygens_on_Hf": 0.68}}, "Si_O_Si_bridges": 43, "oxygens_on_one_Si": 10, "O_O_bonds": 0}, "structure_from_the_learned_potentials": {"cell_angstrom": [10.5, 10.5, 30.0], "elements": "O O O O O Si Si O O O O O O O Si O O Si O O O Si Si Si Si O O Si O O O Si O Si O O O O O O O Si O O O Si O Si O O Si Si O O Si O Si O O Si Si O O O Si O Si O O Si O Si O O O O Hf Hf O Hf Hf O O O O O O O O Hf O O Hf Hf O Hf O Hf Hf O O O Hf O Hf Hf O Hf O Hf O O O O Hf O Hf Hf O Hf O Hf O Hf O O O O O O O O O O O O O O O Hf Hf Hf O O O Ti O O O O O O O O Ti O Mo Mo Ti Mo O O O O O Mo O Ti O O O O", "tags": "0001000011000001111000010111010011111001001001101011111011010011100111102112122122111112222121222111112112221121221212221112111222121122212121121111111111111111111111111111", "positions_angstrom": [[8.595, 2.858, 5.298], [7.49, 2.323, 7.608], [4.572, 2.184, 7.892], [3.102, 8.023, 13.007], [8.938, 7.068, 8.549], [7.246, 3.088, 6.199], [4.482, 1.883, 6.303], [7.182, 4.684, 6.481], [8.093, 3.066, 11.674], [4.123, 0.267, 9.754], [0.291, 10.341, 7.962], [3.583, 8.041, 5.846], [9.866, 8.601, 6.256], [5.073, 6.066, 6.41], [10.054, 2.414, 5.9], [10.09, 4.809, 11.687], [1.818, 5.689, 12.38], [4.682, 1.721, 9.465], [3.702, 2.666, 10.337], [5.875, 2.416, 5.619], [7.478, 7.368, 6.448], [3.532, 6.531, 6.45], [8.811, 2.454, 8.53], [4.398, 8.417, 12.08], [6.568, 6.095, 6.985], [9.079, 3.754, 9.397], [1.838, 9.471, 10.434], [2.671, 4.847, 13.423], [2.935, 6.519, 7.971], [3.515, 5.145, 9.992], [10.207, 0.818, 5.562], [3.209, 9.513, 6.434], [3.804, 4.157, 12.536], [0.52, 9.036, 11.265], [9.751, 2.514, 17.087], [1.98, 3.722, 14.29], [8.984, 1.145, 9.437], [2.65, 5.409, 5.636], [6.499, 6.269, 8.606], [6.167, 1.762, 10.173], [4.184, 0.282, 6.058], [2.167, 3.931, 6.177], [1.046, 5.736, 9.745], [8.343, 9.506, 8.075], [10.048, 2.59, 7.51], [7.701, 6.747, 9.626], [1.336, 8.044, 15.175], [9.527, 10.202, 8.972], [7.906, 5.527, 10.62], [0.786, 3.398, 5.474], [4.169, 4.073, 10.983], [4.698, 0.022, 14.101], [9.789, 9.442, 10.334], [4.086, 8.33, 10.49], [0.675, 5.937, 11.315], [2.064, 4.099, 7.812], [3.258, 9.441, 9.637], [4.75, 9.935, 12.583], [1.741, 9.798, 5.838], [8.818, 4.266, 10.887], [8.673, 8.107, 7.28], [3.147, 9.31, 8.036], [0.267, 7.477, 11.552], [5.566, 7.383, 12.444], [7.194, 7.567, 12.436], [3.262, 2.797, 5.773], [2.335, 5.307, 8.882], [7.482, 7.86, 10.814], [6.16, 2.062, 12.924], [6.525, 2.691, 11.479], [7.647, 8.82, 13.355], [0.245, 10.005, 6.372], [3.902, 2.655, 24.635], [8.888, 9.988, 16.461], [7.776, 6.248, 13.272], [1.461, 2.654, 24.696], [8.79, 0.588, 20.549], [2.61, 4.403, 24.27], [9.11, 7.903, 22.682], [8.801, 7.607, 20.654], [0.022, 6.153, 23.172], [9.151, 9.658, 24.632], [7.065, 3.872, 14.971], [7.443, 3.513, 18.695], [9.89, 7.977, 18.887], [0.752, 6.396, 17.318], [4.74, 0.673, 18.724], [9.15, 2.658, 24.634], [6.709, 2.655, 24.689], [2.609, 0.903, 24.269], [6.39, 0.906, 22.871], [3.125, 2.979, 19.603], [7.856, 4.405, 24.263], [4.39, 4.574, 20.156], [1.461, 9.652, 24.695], [0.024, 2.655, 23.166], [9.113, 0.912, 22.678], [0.973, 6.338, 19.361], [2.852, 2.506, 15.581], [4.926, 9.446, 20.957], [9.472, 4.939, 15.782], [10.252, 4.65, 18.863], [2.609, 7.902, 24.272], [4.01, 9.318, 15.024], [10.371, 8.056, 16.765], [5.272, 6.156, 23.162], [6.386, 4.406, 22.872], [7.857, 7.904, 24.264], [7.774, 6.0, 20.39], [6.331, 3.703, 17.074], [3.862, 0.906, 22.684], [4.849, 7.929, 18.936], [6.71, 6.156, 24.687], [3.903, 9.658, 24.641], [6.044, 9.627, 19.241], [3.861, 7.909, 22.685], [3.769, 7.766, 20.608], [7.859, 0.906, 24.261], [1.138, 0.904, 22.88], [0.025, 9.653, 23.165], [7.598, 9.259, 20.496], [7.673, 3.987, 20.564], [5.761, 3.231, 20.865], [5.272, 2.655, 23.163], [3.788, 1.301, 14.328], [10.43, 6.386, 21.046], [9.025, 2.546, 20.812], [1.136, 4.406, 22.884], [1.463, 6.153, 24.702], [3.905, 6.156, 24.638], [10.196, 9.621, 21.025], [6.71, 9.656, 24.69], [9.957, 0.55, 18.912], [2.751, 5.808, 20.014], [9.107, 4.411, 22.679], [3.859, 4.409, 22.682], [9.151, 6.154, 24.643], [7.449, 0.684, 18.909], [1.138, 7.9, 22.883], [5.561, 6.933, 17.28], [5.271, 9.656, 23.166], [7.344, 8.978, 15.35], [6.603, 8.735, 17.413], [6.388, 7.906, 22.873], [5.058, 6.23, 21.085], [0.72, 9.587, 19.274], [7.231, 1.837, 16.467], [3.708, 7.275, 16.51], [6.267, 7.266, 15.289], [1.908, 8.193, 19.859], [8.813, 7.484, 15.597], [1.065, 9.448, 17.542], [6.193, 0.199, 14.774], [2.398, 1.374, 17.321], [7.806, 5.87, 15.073], [1.051, 1.202, 14.878], [10.411, 4.178, 17.129], [0.03, 1.009, 13.488], [7.137, 2.076, 14.512], [3.119, 1.358, 18.908], [5.778, 4.08, 11.074], [8.811, 1.434, 14.039], [0.493, 2.138, 12.348], [1.594, 3.844, 16.846], [3.294, 5.926, 14.479], [3.029, 7.727, 14.894], [7.04, 5.588, 16.847], [8.616, 0.992, 17.471], [0.38, 9.851, 12.69], [4.508, 3.13, 16.432], [2.108, 0.339, 19.921], [5.1, 5.079, 18.369]]}, "structure_after_r2SCAN": {"cell_angstrom": [10.5, 10.5, 30.0], "elements": "O O O O O Si Si O O O O O O O Si O O Si O O O Si Si Si Si O O Si O O O Si O Si O O O O O O O Si O O O Si O Si O O Si Si O O Si O Si O O Si Si O O O Si O Si O O Si O Si O O O O Hf Hf O Hf Hf O O O O O O O O Hf O O Hf Hf O Hf O Hf Hf O O O Hf O Hf Hf O Hf O Hf O O O O Hf O Hf Hf O Hf O Hf O Hf O O O O O O O O O O O O O O O Hf Hf Hf O O O Ti O O O O O O O O Ti O Mo Mo Ti Mo O O O O O Mo O Ti O O O O", "tags": "0001000011000001111000010111010011111001001001101011111011010011100111102112122122111112222121222111112112221121221212221112111222121122212121121111111111111111111111111111", "positions_angstrom": [[8.595, 2.858, 5.298], [7.49, 2.323, 7.608], [4.572, 2.184, 7.892], [3.049, 7.957, 12.934], [8.938, 7.068, 8.549], [7.246, 3.088, 6.199], [4.482, 1.883, 6.303], [7.182, 4.684, 6.481], [8.094, 3.045, 11.652], [4.089, 0.258, 9.777], [0.291, 10.341, 7.962], [3.583, 8.041, 5.846], [9.866, 8.601, 6.256], [5.073, 6.066, 6.41], [10.054, 2.414, 5.9], [10.106, 4.77, 11.684], [1.868, 5.636, 12.295], [4.677, 1.694, 9.455], [3.735, 2.654, 10.355], [5.875, 2.416, 5.619], [7.478, 7.368, 6.448], [3.532, 6.531, 6.45], [8.811, 2.454, 8.53], [4.355, 8.32, 12.014], [6.568, 6.095, 6.985], [9.058, 3.762, 9.386], [1.826, 9.438, 10.435], [2.727, 4.821, 13.354], [2.935, 6.519, 7.971], [3.522, 5.131, 9.972], [10.207, 0.818, 5.562], [3.209, 9.513, 6.434], [3.942, 4.224, 12.51], [0.504, 8.991, 11.247], [9.641, 2.387, 16.951], [2.014, 3.653, 14.14], [8.996, 1.146, 9.443], [2.65, 5.409, 5.636], [6.499, 6.269, 8.606], [6.184, 1.713, 10.116], [4.184, 0.282, 6.058], [2.167, 3.931, 6.177], [1.033, 5.727, 9.721], [8.343, 9.506, 8.075], [10.048, 2.59, 7.51], [7.702, 6.744, 9.615], [1.21, 7.952, 15.05], [9.527, 10.202, 8.972], [7.947, 5.544, 10.624], [0.786, 3.398, 5.474], [4.224, 4.075, 10.945], [4.622, -0.055, 14.005], [9.779, 9.405, 10.313], [4.057, 8.268, 10.423], [0.678, 5.904, 11.296], [2.064, 4.099, 7.812], [3.242, 9.425, 9.629], [4.734, 9.828, 12.506], [1.741, 9.798, 5.838], [8.823, 4.255, 10.884], [8.673, 8.107, 7.28], [3.147, 9.31, 8.036], [0.256, 7.436, 11.551], [5.511, 7.27, 12.361], [7.132, 7.497, 12.386], [3.262, 2.797, 5.773], [2.335, 5.307, 8.882], [7.444, 7.856, 10.786], [6.106, 2.017, 12.827], [6.536, 2.654, 11.408], [7.55, 8.743, 13.322], [0.245, 10.005, 6.372], [3.632, 2.439, 24.504], [8.737, 9.908, 16.346], [7.717, 6.179, 13.21], [1.19, 2.438, 24.565], [8.597, 0.407, 20.42], [2.339, 4.187, 24.139], [8.84, 7.687, 22.55], [8.6, 7.428, 20.51], [-0.249, 5.937, 23.04], [8.88, 9.442, 24.5], [6.969, 3.786, 14.882], [7.319, 3.381, 18.612], [9.721, 7.799, 18.743], [0.649, 6.23, 17.198], [4.584, 0.531, 18.614], [8.88, 2.442, 24.503], [6.438, 2.439, 24.557], [2.338, 0.687, 24.138], [6.119, 0.69, 22.739], [2.902, 2.819, 19.433], [7.585, 4.189, 24.132], [4.192, 4.392, 19.974], [1.19, 9.436, 24.563], [-0.247, 2.439, 23.034], [8.842, 0.696, 22.547], [0.785, 6.172, 19.255], [2.789, 2.398, 15.452], [4.7, 9.267, 20.835], [9.371, 4.83, 15.656], [10.144, 4.46, 18.726], [2.339, 7.686, 24.14], [3.92, 9.274, 14.947], [10.276, 7.879, 16.641], [5.001, 5.94, 23.03], [6.115, 4.19, 22.74], [7.586, 7.688, 24.132], [7.566, 5.821, 20.272], [6.239, 3.598, 16.988], [3.592, 0.69, 22.553], [4.723, 7.743, 18.848], [6.439, 5.94, 24.556], [3.632, 9.442, 24.51], [5.85, 9.475, 19.14], [3.59, 7.693, 22.553], [3.58, 7.574, 20.483], [7.588, 0.69, 24.13], [0.867, 0.688, 22.749], [-0.246, 9.437, 23.034], [7.398, 9.085, 20.378], [7.476, 3.815, 20.506], [5.546, 3.055, 20.694], [5.001, 2.439, 23.031], [3.699, 1.224, 14.149], [10.206, 6.189, 20.914], [8.83, 2.36, 20.716], [0.865, 4.19, 22.753], [1.192, 5.937, 24.571], [3.635, 5.94, 24.507], [9.981, 9.412, 20.892], [6.44, 9.44, 24.558], [9.797, 0.409, 18.812], [2.558, 5.628, 19.862], [8.836, 4.195, 22.548], [3.588, 4.193, 22.55], [8.88, 5.938, 24.512], [7.281, 0.532, 18.792], [0.867, 7.684, 22.751], [5.416, 6.804, 17.175], [5.001, 9.44, 23.034], [7.207, 8.876, 15.302], [6.444, 8.607, 17.316], [6.117, 7.69, 22.741], [4.834, 6.015, 20.958], [0.542, 9.422, 19.17], [7.128, 1.747, 16.367], [3.568, 7.266, 16.458], [6.13, 7.139, 15.197], [1.722, 8.022, 19.751], [8.663, 7.376, 15.542], [0.899, 9.307, 17.439], [6.104, 0.135, 14.694], [2.294, 1.184, 17.125], [7.694, 5.755, 15.002], [0.964, 1.201, 14.772], [10.317, 4.041, 16.986], [-0.049, 0.982, 13.387], [7.055, 1.991, 14.426], [2.951, 1.198, 18.738], [5.834, 4.055, 10.955], [8.727, 1.363, 13.929], [0.418, 2.096, 12.233], [1.496, 3.699, 16.683], [3.274, 5.888, 14.452], [2.93, 7.684, 14.825], [6.952, 5.486, 16.783], [8.483, 0.878, 17.382], [0.34, 9.808, 12.663], [4.439, 2.965, 16.324], [1.943, 0.171, 19.749], [4.939, 4.928, 18.211]]}, "run_times": ["melt and quench of 2 cells with the learned potential PET-MAD, 64 runs (172 atoms): 2,129 to 6,232 s each on 4 vCPUs (AMD EPYC, Intel Xeon).", "r²SCAN relaxation, 128 runs (172 atoms): 163 to 1,168 s each on 16 vCPUs (AMD EPYC, Intel Xeon).", "HSE06 single point, 4 runs (172 atoms): 788 to 1,011 s each on 16 vCPUs (AMD EPYC)."]}